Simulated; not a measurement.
{"formula": "Zr2ON2", "space_group": "P1", "property": "second-order optical susceptibility", "method": {"name": "r²SCAN perturbation theory to third order, for the electrons at low frequency with the ions held", "program": "The DFT code, with our own scripts for the figures over directions", "known_error": "In our tests on 17 crystals with gaps over 1.5 eV in r²SCAN, a main entry was typically 15% from the one measured with infrared light and at worst 3 times it, in NaNO₂, and small entries were far rougher."}, "notes": ["The response has local fields but no excitons, and keeps r²SCAN's own gap, which is about 2.1 eV on its k-mesh, though a mesh can miss the band edges.", "d is half of χ⁽²⁾, in Voigt's notation with x along a and y in the plane of a and b. Symmetry, and Kleinman's at low frequency, gives the entries that aren't listed, and all change sign in the inverted crystal.", "A powder's d is Kurtz and Perry's root mean square over orientations, which ignores phase matching. The largest d is a size, without its sign.", "The remaining notes are on the crystal's structure and ground state.", "The gap in r²SCAN is typically 20 to 30% too narrow, by our tests."], "structure": {"cell": {"a": 8.772, "b": 8.777, "c": 8.796, "alpha": 109.43, "beta": 109.42, "gamma": 109.43}, "sites": [["Zr", "1a", 0, 0, 0], ["Zr", "1a", 0.0034, 0.5009, 0.4927], ["Zr", "1a", 0.0417, 0.7843, 0.3204], ["Zr", "1a", 0.2204, 0.7494, 0.0427], ["Zr", "1a", 0.2468, 0.0384, 0.7793], ["Zr", "1a", 0.255, 0.5306, 0.274], ["Zr", "1a", 0.2833, 0.3145, 0.5337], ["Zr", "1a", 0.4686, 0.2919, 0.2493], ["Zr", "1a", 0.5011, 0.0689, 0.5691], ["Zr", "1a", 0.5083, 0.5642, 0.0707], ["Zr", "1a", 0.5472, 0.7828, 0.8189], ["Zr", "1a", 0.7258, 0.2554, 0.0321], ["Zr", "1a", 0.7561, 0.5425, 0.7958], ["Zr", "1a", 0.7682, 0.0334, 0.2855], ["Zr", "1a", 0.7939, 0.8163, 0.5347], ["Zr", "1a", 0.9738, 0.2852, 0.7532], ["O", "1a", 0.2691, 0.9977, 0.0209], ["O", "1a", 0.2881, 0.5862, 0.5601], ["O", "1a", 0.4779, 0.9811, 0.7651], ["O", "1a", 0.4828, 0.814, 0.0487], ["O", "1a", 0.5336, 0.2929, 0.51], ["O", "1a", 0.7093, 0.0237, 0.5082], ["O", "1a", 0.7205, 0.2746, 0.3046], ["O", "1a", 0.9924, 0.5461, 0.7497], ["N", "1a", 0.0186, 0.7618, 0.5628], ["N", "1a", 0.0258, 0.2645, 0.5219], ["N", "1a", 0.0286, 0.0806, 0.7959], ["N", "1a", 0.2144, 0.2612, 0.255], ["N", "1a", 0.222, 0.4937, 0.0114], ["N", "1a", 0.2513, 0.0718, 0.5507], ["N", "1a", 0.3071, 0.8094, 0.3191], ["N", "1a", 0.4964, 0.303, 0.0142], ["N", "1a", 0.5145, 0.5245, 0.8152], ["N", "1a", 0.528, 0.5654, 0.3303], ["N", "1a", 0.7394, 0.7598, 0.7379], ["N", "1a", 0.7636, 0.3014, 0.8239], ["N", "1a", 0.7889, 0.7995, 0.2727], ["N", "1a", 0.7944, 0.0447, 0.0563], ["N", "1a", 0.9824, 0.4986, 0.2432], ["N", "1a", 0.984, 0.7709, 0.0531]], "relaxed_in": "r²SCAN", "starting_structure": "a calculated one from the Materials Project"}, "values": {"powder_d_pm_per_V": 12.2, "largest_d_with_pump_and_harmonic_polarised_alike_pm_per_V": 18.0, "light_polarised_for_that_d": "at θ = 89° from z and φ = −72° from x", "d_pm_per_V": {"d11": -15.4, "d22": -14.0, "d23": 11.6, "d13": 8.55, "d12": 7.55, "d33": 1.43, "d32": 0.66, "d14": 0.5, "d31": 0.21, "d16": 0.04}, "refractive_indices_for_light_polarised": {"at θ = 47° from z and φ = −38° from x": 2.632, "at θ = 56° from z and φ = −166° from x": 2.648, "at θ = 62° from z and φ = 82° from x": 2.677}, "miller_ratio_pm_per_V": 0.055}, "ground_state": {"method": "r²SCAN", "program": "dft", "energy_above_hull_meV_per_atom": 0, "magnetic_order": "none"}, "notes_on_the_results": {"notes": ["Miller's ratio is the powder's d over the cube of the mean linear susceptibility. The run bounds its own numerical error at 0.01 pm/V in an entry of d."]}, "run_times": {"this_property": ["r²SCAN DFPT Raman tensors and χ⁽²⁾ with their ground state (40 atoms, 3×3×3 k-mesh, further k-points of its own for the field's response): 15 min on 16 vCPUs (Intel Xeon)."]}}